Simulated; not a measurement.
{"formula": "Ca5(BO3)3F", "space_group": "Cm", "property": "Seebeck coefficient against doping and temperature", "of": {"carriers": "electrons"}, "method": {"name": "Boltzmann equation at a constant relaxation time, on HSE06's bands with spin–orbit coupling, as our own script fitted them to its levels and r²SCAN's", "program": "The DFT code and BoltzTraP2 26.3.1", "known_error": "In our only tests with gaps over 1 eV in r²SCAN, on three oxides and TiCoSb, whose gaps reach 2.2 eV, it fell short of all 14 measured coefficients, typically by a third. Our checks add no k-points between the lines that a note describes, so a value can occasionally be off by several times what they show, above all where many bands cross near an edge, as in a supercell."}, "notes": ["Each mass is that of one parabolic band with as many electrons and the same conductivity or Seebeck coefficient.", "The values without an axis are for grains of all orientations side by side. In so low a symmetry the axes are the conductivity's principal ones, which are found anew at each doping and temperature.", "While one sign of carrier conducts, the coefficient depends on how the relaxation time changes with energy, and not on its length. The second set of values has scattering in proportion to the density of states, which in doped crystals missed measurements by more, nearly always falling short, and sometimes had the wrong sign.", "The highest power factor is sought among the dopings of 10¹⁷ to 10²¹ per cm³ that give the coefficient the carriers' own sign, and leave the Fermi level within 0.5 eV of the gap.", "Doping only moves the Fermi level in the static crystal's bands, which is crude at 10²¹ per cm³. Phonon drag and polarons are left out, and whether the crystal can be so doped or so heated isn't calculated.", "The remaining notes are on the crystal's structure and ground state.", "The gap in r²SCAN is typically 20 to 30% too narrow, by our tests."], "caution": "Some of these results are doubtful; see the notes after them.", "values": {"net_doping_per_cm3": [1e+18, 1e+19, 1e+20, 1e+21], "seebeck_coefficient_microvolt_per_K": {"300 K": [-422, -230, -78, null], "600 K": [-513, -316, -138, null], "900 K": [-565, -368, -181, -40]}, "seebeck_coefficient_with_scattering_by_density_of_states_microvolt_per_K": {"300 K": [-375, -187, -49, null], "600 K": [-463, -268, -96, null], "900 K": [-513, -316, -132, 1]}, "seebeck_coefficient_by_axis_microvolt_per_K": {"best conducting": {"300 K": [-424, -232, -80, null], "600 K": [-516, -320, -143, null], "900 K": [-573, -376, -190, -68]}, "second": {"300 K": [-420, -229, -76, null], "600 K": [-510, -314, -135, null], "900 K": [-560, -363, -175, -8]}, "third": {"300 K": [-421, -229, -76, null], "600 K": [-510, -314, -135, null], "900 K": [-559, -362, -173, -2]}}, "conductivity_over_relaxation_time_1e18_per_ohm_m_s": {"300 K": [0.048, 0.48, 4.6, null], "600 K": [0.047, 0.46, 4.5, null], "900 K": [0.044, 0.44, 4.2, 28]}, "conductivity_over_relaxation_time_by_axis_1e18_per_ohm_m_s": {"best conducting": {"300 K": [0.059, 0.59, 5.8, null], "600 K": [0.058, 0.58, 5.7, null], "900 K": [0.056, 0.56, 5.5, 47]}, "second": {"300 K": [0.043, 0.43, 4.0, null], "600 K": [0.041, 0.41, 3.9, null], "900 K": [0.038, 0.38, 3.6, 19]}, "third": {"300 K": [0.043, 0.43, 4.0, null], "600 K": [0.041, 0.41, 3.9, null], "900 K": [0.038, 0.38, 3.6, 18]}}, "fermi_level_above_the_conduction_band_bottom_eV": {"300 K": [-0.06, 0.01, 0.13, null], "600 K": [-0.18, -0.05, 0.11, null], "900 K": [-0.32, -0.14, 0.08, 0.49]}, "conductivity_mass_in_electron_masses": {"300 K": [0.58, 0.58, 0.61, null], "600 K": [0.61, 0.61, 0.63, null], "900 K": [0.64, 0.64, 0.66, 1.0]}, "seebeck_mass_in_electron_masses": {"300 K": [0.57, 0.58, 0.58, null], "600 K": [0.58, 0.58, 0.59, null], "900 K": [0.58, 0.58, 0.58, 0.45]}, "highest_power_factor_over_relaxation_time_1e10_W_per_m_K2_s": {"300 K": 3.2, "600 K": 8.5, "900 K": 14}, "doping_at_that_power_factor_per_cm3": {"300 K": 4e+19, "600 K": 1e+20, "900 K": 2e+20}, "seebeck_coefficient_at_that_power_factor_microvolt_per_K": {"300 K": -132, "600 K": -136, "900 K": -148}, "gap_of_these_bands_eV": 6.04}, "structure": {"cell": {"a": 8.122, "b": 16.041, "c": 3.534, "beta": 100.77}, "sites": [["Ca", "2a", 0, 0, 0], ["Ca", "4b", 0.112, 0.3824, 0.2933], ["Ca", "4b", 0.235, 0.1783, 0.6357], ["B", "2a", 0.3542, 0, 0.6758], ["B", "4b", 0.4194, 0.304, 0.0495], ["O", "2a", 0.1822, 0, 0.5869], ["O", "4b", 0.0569, 0.1453, 0.06], ["O", "4b", 0.2639, 0.3272, 0.8476], ["O", "4b", 0.4321, 0.2282, 0.2368], ["O", "4b", 0.4413, 0.0742, 0.7212], ["F", "2a", 0.7952, 0, 0.3928]], "relaxed_in": "r²SCAN", "starting_structure": "a measured one from the Crystallography Open Database"}, "ground_state": {"method": "r²SCAN", "program": "dft", "energy_above_hull_meV_per_atom": 4, "magnetic_order": "none"}, "notes_on_the_results": {"notes": ["The bands are r²SCAN's, corrected by a fit to HSE06's own levels at 39 k-points. Near the edges the fit misses a point that is left out of it by about 2 meV, on average.", "The bands have a gap of 6.04 eV, against a gap of 4.91 eV in r²SCAN with spin–orbit coupling.", "Within 0.3 eV of their bottom, the conduction bands have minima at Γ (one valley).", "The sums count the calculated bands' states within 1.2 eV of the band edges, with BoltzTraP2's limit on the Fermi function's argument (fd._FD_XMAX) set to 60. For the second set, our script finds the mean squared velocity at each energy in bins of 0.005 meV, on up to eight randomly shifted k-meshes.", "BoltzTraP2 interpolated the bands from 386 k-points that symmetry leaves distinct, and misses further points near the edges by about 1 meV. The crystal's lattice planes lie up to 8.0 Å apart, so each k-point near a band edge was put on a line of 16 across the zone, at right angles to those planes. As a check, the sums were repeated with lines of half as many, and with a Fourier series that is smoother from one line to the next, each time with other random shifts. That changes the given tables of Seebeck coefficients and conductivities by 1% or less, with a coefficient's size taken as at least 86 μV/K and at most 500.", "A null Seebeck coefficient at one doping is where the Fermi level would lie over 0.5 eV beyond the gap, which wasn't calculated."]}, "run_times": {"this_property": ["r²SCAN+SOC single point with band energies, 7 runs (18 atoms, 48 k-points): from 22 s (bands at 9 k-points) to 1.7 min (bands at 91 k-points) on 16 vCPUs, summing to 6.5 min.", "Gaussian-process model of a hybrid's correction to the bands, 3 runs: 2 s each on 4 vCPUs (AMD EPYC), summing to 6 s.", "HSE06+SOC single point with band energies, 2 runs (18 atoms, 20 k-points, light settings): 4.0 min (bands at 12 k-points) and 5.3 min (bands at 18 k-points) on 16 vCPUs (AMD EPYC).", "BoltzTraP2, band interpolation and Boltzmann transport, 3 runs (18 atoms, 20 bands): from 41 s (386 irreducible k-points) to 51 s (220 irreducible k-points) on 4 vCPUs (Intel Xeon), summing to 2.2 min.", "BoltzTraP2, band interpolation and search for valleys (18 atoms, 20 bands, 118 irreducible k-points): 5 s on 4 vCPUs (Intel Xeon).", "Together these used 4.3 vCPU-hours."]}}